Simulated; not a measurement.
{"formula": "Li2Mg3Cl8", "space_group": "C2/m", "property": "relaxed structure and formation energy", "method": {"name": "r²SCAN", "program": "dft", "known_error": "On oxides and halides in our tests, it missed measured formation enthalpies by 0.07 eV per atom and volumes by 1% on average. Its competing phases and elements may have used any of our builds. Put on one zero, their energies agreed within 0.13 meV per atom in nine of ten, but about one magnetic run in fifty ended in another state."}, "notes": ["A learned potential took the relaxation's first steps, and DFT finished it. No distortion of lower symmetry was looked for, except any that an order of spins or orbitals brings, so the crystal may be unstable against one.", "The hull is built from a list of measured and predicted phases of these elements, in the same method. Most of those were relaxed by a learned potential and then loosely by DFT, which in a few left the potential's cell as it was.", "A label such as Mg1 counts that element's sites, in the structure's order.", "The formation energy is relative to bcc Li, hcp Mg and Cl₂ molecules.", "Our list of phases has no other structure of this formula, so none was compared.", "The gap of a halide in r²SCAN is typically 25 to 35% too narrow, by our tests."], "structure": {"cell": {"a": 12.055, "b": 7.237, "c": 6.348, "beta": 95.58}, "sites": [["Li", "4i", 0.2871, 0, 0.9385], ["Mg", "2a", 0, 0, 0], ["Mg", "4h", 0, 0.2553, 0.5], ["Cl", "4i", 0.1111, 0, 0.3482], ["Cl", "4i", 0.3841, 0, 0.6302], ["Cl", "8j", 0.123, 0.2361, 0.8504]], "relaxed_in": "r²SCAN", "before_relaxation": {"source": "a calculated one from the Alexandria database", "space_group": "C2/m", "cell": {"a": 12.3, "b": 7.297, "c": 6.421, "beta": 97.01}, "sites": [["Li", "4i", 0.2868, 0, 0.9279], ["Mg", "2a", 0, 0, 0], ["Mg", "4h", 0, 0.2552, 0.5], ["Cl", "4i", 0.1088, 0, 0.3533], ["Cl", "4i", 0.3858, 0, 0.6253], ["Cl", "8j", 0.1224, 0.235, 0.8555]]}}, "values": {"formation_energy_eV_per_atom": -2.125, "energy_above_hull_meV_per_atom": 14, "cohesive_energy_eV_per_atom": 3.56, "band_gap_eV": 6.3, "gap_is_direct": false, "least_direct_gap_eV": 6.32, "density_g_per_cm3": 2.23, "volume_Å3_per_atom": 21.2, "magnetic_order": "none", "dimensions_of_bonding": 3, "is_polar": false, "nearest_neighbours_Å": {"Li–Cl": 2.38, "Mg–Cl": 2.45}, "neighbours": {"Li": "5 Cl (1 at 2.38, 2 at 2.52 and 2 at 2.63 Å) [LiCl₅ square pyramid]", "Mg1": "6 Cl (2 at 2.47 and 4 at 2.51 Å) [MgCl₆ octahedron, angles 86 to 94°]", "Mg2": "6 Cl (2 at 2.45, 2 at 2.53 and 2 at 2.55 Å) [MgCl₆ octahedron, angles 85 to 93°]", "Cl1": "3 Mg (1 at 2.47 and 2 at 2.53 Å)", "Cl2": "1 Li at 2.38 Å and 2 Mg at 2.45 Å", "Cl3": "2 Mg at 2.51 and 2.55 Å and 2 Li at 2.52 and 2.63 Å"}, "shortest_distances_of_other_pairs_Å": {"Li–Mg": 3.52, "Mg–Mg": 3.54, "Li–Li": 3.83}, "lowest_mixture_of_other_formulas": [{"formula": "Li2MgCl4", "space_group": "Imma", "share_of_atoms": 0.538, "formation_energy_eV_per_atom": -2.116, "structure_is_from": "the Materials Project"}, {"formula": "MgCl2", "space_group": "R-3m", "share_of_atoms": 0.462, "formation_energy_eV_per_atom": -2.164, "structure_is_from": "the Materials Project"}], "energy_above_that_mixture_meV_per_atom": 14}, "notes_on_the_results": {"notes": ["Through its 5 Cl, Li shares edges with 2 Li and 1 Mg, and corners with 8 Mg. Through its 6 Cl, Mg1 shares edges with 2 Li and 4 Mg, and corners with 4 Li. Through its 6 Cl, Mg2 shares edges with 4 Mg, and corners with 6 Li.", "The relaxed crystal is itself among the listed phases, one from Alexandria.", "No moments survive from a start with parallel spins.", "The band gap is indirect, from a point near k = (0, 0.25, 0) to Γ. At their nearest, the two edges' k-points lie 0.21 Å⁻¹ apart. The least direct gap lies at Γ. Here k is in the reciprocal axes of the conventional cell."]}, "run_times": {"relaxation_and_ground_state": ["The learned potential PET-MAD, first guess at the structure, which DFT may not use (13 atoms): 17 s on 4 vCPUs (Intel Xeon).", "r²SCAN single point, 2 runs (13 atoms): 10 s (32 k-points, spin-polarised) and 13 s (144 k-points) on 4 vCPUs (AMD EPYC).", "r²SCAN relaxation (13 atoms, 32 k-points, 3 steps): 11 s on 4 vCPUs (AMD EPYC).", "r²SCAN single point with band energies (13 atoms, 32 k-points, bands at 84 k-points): 8 s on 16 vCPUs (AMD EPYC).", "r²SCAN single point with band energies, 2 runs (13 atoms, 32 k-points): 7 s (bands at 8 k-points) and 9 s (bands at 13 k-points) on 4 vCPUs.", "Together these used 6.6 vCPU-minutes."]}}